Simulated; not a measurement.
{"formula": "NaPbInTe3", "space_group": "P2_1/m", "property": "orbital make-up of the electronic states", "method": {"name": "r²SCAN+rVV10, with Löwdin's projections of the states", "program": "our DFT code", "known_error": "In our tests on 61 crystals, our DFT code and VASP agreed within 0.05 eV on a centre and 1 point on a share nine times in ten, but another choice of orbitals often changes a share by 10 to 60% of itself, and typically moves a centre by 0.1 eV, or by 0.3 for an early metal's d and 0.7 for a metal's p."}, "notes": ["Our DFT code projects the states on free atoms' orbitals, made orthogonal by Löwdin's method, and our own script averages over energy, so counts and shares are approximate.", "A shell's centre is the mean energy of the middle 80% of its filled states, over all its element's atoms, and its marks are the means around their 10% and 90% points. Its count includes its share of the bonds, so a formally empty shell has one too.", "Energies are from the valence-band top, and states are counted down to −17 eV. A shell may have gaps between its marks, so its centre is a mean and needn't be a level. Weight in a distant band can pull a mark far out, and the centre too.", "The shares of the highest filled and the lowest empty state are means over any states that are degenerate with them. Those within 0.3 eV can differ, since a flatter band nearby can outweigh that state.", "The rest of the states lies in shells that aren't named, such as most elements' outer s, or in no orbital, as between the atoms. Most metals' empty p shells aren't projected on, so their neighbours' counts and shares take in part of that weight.", "These states are calculated without spin–orbit coupling, which would split In 5p, Pb 6p and Te 5p.", "The remaining notes are on the crystal's structure and ground state.", "Without spin–orbit coupling, the gap in r²SCAN+rVV10 of a compound of Pb, Bi or Po can be far wider than the real one, as it is in PbTe and Bi₂Te₃."], "values": {"filled_shells": {"Pb 6s": {"electrons_per_atom": 1.9, "centre_eV": -7.29, "lower_mark_eV": -9.9, "upper_mark_eV": -1.6}, "Pb 6p": {"electrons_per_atom": 1.8, "centre_eV": null, "lower_mark_eV": null, "upper_mark_eV": -1.2}, "In 5s": {"electrons_per_atom": 1.1, "centre_eV": -6.18, "lower_mark_eV": -11.5, "upper_mark_eV": -4.0}, "In 5p": {"electrons_per_atom": 1.7, "centre_eV": null, "lower_mark_eV": null, "upper_mark_eV": -1.8}, "Te 5s": {"electrons_per_atom": 1.8, "centre_eV": -10.66, "lower_mark_eV": -11.8, "upper_mark_eV": -7.3}, "Te 5p": {"electrons_per_atom": 4.5, "centre_eV": -2.04, "lower_mark_eV": -4.5, "upper_mark_eV": -0.7}}, "shares_within_0.3_eV_of_the_valence_band_top_percent": {"Te 5p": 81, "Pb 6s": 11, "Pb 6p": 2, "In 5p": 2, "In 5s": 1, "Te 5s": 1, "the rest": 2}, "shares_within_0.3_eV_of_the_conduction_band_bottom_percent": {"Te 5p": 38, "In 5s": 35, "In 5p": 14, "Te 5s": 3, "Pb 6p": 3, "Pb 6s": 3, "the rest": 4}, "shares_of_the_highest_filled_state_percent": {"Te 5p": 85, "Pb 6s": 12, "In 5s": 1, "In 5p": 1, "the rest": 1}, "shares_of_the_lowest_empty_state_percent": {"Te 5p": 40, "In 5s": 38, "In 5p": 10, "Pb 6s": 3, "Pb 6p": 2, "Te 5s": 2, "the rest": 4}}, "structure": {"cell": {"a": 9.071, "b": 4.526, "c": 11.304, "beta": 105.11}, "sites": [["Na", "2e", 0.2088, 0.25, 0.1632], ["Pb", "2e", 0.6682, 0.25, 0.1103], ["In", "2e", 0.0777, 0.25, 0.6313], ["Te", "2e", 0.0474, 0.25, 0.8638], ["Te", "2e", 0.549, 0.25, 0.8334], ["Te", "2e", 0.7821, 0.25, 0.4531]], "relaxed_in": "r²SCAN+rVV10", "starting_structure": "a calculated one from the Alexandria database"}, "ground_state": {"method": "r²SCAN+rVV10", "program": "our DFT code", "energy_above_hull_meV_per_atom": 76, "magnetic_order": "none"}, "notes_on_the_results": {"notes": ["Part of Pb 6p lies far down, among the s bands, which pull its lower mark down to −9.8 eV, and can pull its centre too, which comes out at −3.07 eV, so neither is given as a value.", "Part of In 5p lies far down, among the s bands, which pull its lower mark down to −11.3 eV, and can pull its centre too, which comes out at −4.98 eV, so neither is given as a value."]}, "run_times": {"this_property": ["Our DFT code, r²SCAN+rVV10 single point with density of states (12 atoms, 84 k-points, 420-point k-mesh for the density of states): 77 s on 16 vCPUs (Intel Xeon)."]}}